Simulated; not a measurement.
{"formula": "La4Zr3O12", "space_group": "P1", "property": "point defect", "of": {"defect": "Hf on La's site", "site": ["La", "1a", 0.5629, 0.0938, 0.2636]}, "method": {"name": "HSE06 supercell at one k-point, with the atoms held where r²SCAN left them after a search in PBEsol, and corrected for its size", "program": "VASP 6.6.1, with our DFT code for the band gap and the permittivities, and pydefect 0.10.1 for the correction"}, "notes": ["VASP then ran HSE06 on four of the defect's structures and on the perfect cell, with the atoms held. Those are the states that were stable in r²SCAN or might become so, with any other spin that lay lowest in PBEsol but that neither of the two could hold, and the hybrid hasn't tested any other charge. The valence-band top is the perfect cell's highest level, moved by r²SCAN's step from its k-point to the true top, and the gap of 5.5 eV is HSE06's by our DFT code.", "Where Hf has a partly filled d or f shell, its levels are less sure, since its structures and spins come from semilocal functionals, and a hybrid too can misplace such a shell. Much of the conduction-band bottom lies on La, whose 4f levels r²SCAN misplaces, so the defect's levels are less sure than usual.", "Each charge's spin was chosen at a k-point that splits degenerate levels, and in PBEsol unless another came close there, so a higher one may be the true one. Only the nearest neighbours are listed, so longer bonds may be left out.", "Spin–orbit coupling is left out, though it is strong in the 5d shell of Hf, so any level or spin that involves that shell is less sure.", "The remaining notes are on the crystal's structure and ground state.", "The gap in r²SCAN is typically 20 to 30% too narrow, by our tests."], "caution": "Some of these results are doubtful; see the notes after them.", "values": {"host_band_gap_eV": 5.47, "stable_charges": [1, 0, -1], "transition_levels": [{"charges": "+1/0", "above_valence_band_eV": 4.67, "below_conduction_band_eV": 0.8}, {"charges": "0/-1", "above_valence_band_eV": 4.98, "below_conduction_band_eV": 0.49}]}, "structure": {"cell": {"a": 6.622, "b": 6.635, "c": 6.638, "alpha": 98.03, "beta": 98.81, "gamma": 100.44}, "sites": [["La", "1a", 0, 0, 0], ["La", "1a", 0.0981, 0.2662, 0.5671], ["La", "1a", 0.4024, 0.788, 0.7201], ["La", "1a", 0.5629, 0.0938, 0.2636], ["Zr", "1a", 0.3245, 0.5352, 0.1561], ["Zr", "1a", 0.7177, 0.4068, 0.8758], ["Zr", "1a", 0.8445, 0.7008, 0.4631], ["O", "1a", 0.023, 0.3791, 0.9584], ["O", "1a", 0.1016, 0.9446, 0.6737], ["O", "1a", 0.1052, 0.5824, 0.4159], ["O", "1a", 0.275, 0.2513, 0.2676], ["O", "1a", 0.2855, 0.81, 0.0546], ["O", "1a", 0.3974, 0.4544, 0.8392], ["O", "1a", 0.5244, 0.7588, 0.4076], ["O", "1a", 0.6384, 0.0971, 0.9184], ["O", "1a", 0.663, 0.4872, 0.1846], ["O", "1a", 0.7522, 0.3183, 0.5696], ["O", "1a", 0.7701, 0.6994, 0.7692], ["O", "1a", 0.8801, 0.9529, 0.3097]], "relaxed_in": "r²SCAN", "starting_structure": "a guess, made by putting other elements into another crystal's structure, and relaxing or resizing it with learned potentials"}, "ground_state": {"method": "r²SCAN", "program": "our DFT code", "energy_above_hull_meV_per_atom": 65, "magnetic_order": "none"}, "notes_on_the_results": {"notes": ["Charges from +1 to −1 were calculated, in a supercell of 57 atoms whose images lie 9.5 Å apart. There, at one mean-value k-point, away from Γ, VASP relaxed 14 defect structures with PBEsol, and then, with r²SCAN, the best at each charge that the defect held. A relaxation stops, often at its first step in the second functional, once it is predicted to gain under 4 meV more in the first or 8 meV in the second, and that gain is counted. One that runs out of steps may have up to 50 meV left. The size correction (after Kumagai and Oba) uses a static permittivity of 22 to 30 by axis. Of three sites it is on the one that is lowest at a charge of +1, by 0.15 and 0.43 eV in PBEsol. Its other charges were started only there, and on another site its levels may differ. Of the four sites that La has, only three were calculated.", "As the Fermi level rises through the gap, the defect's charge goes from +1 to 0, then −1. (+1/0) lies 4.67 eV above the valence-band top and 0.80 eV below the conduction-band bottom. (0/−1) lies 4.98 eV above the valence-band top and 0.49 eV below the conduction-band bottom.", "Counting from the valence-band top, the study from r²SCAN's energies, in the same gap, has (+1/0) at 4.58 eV; (0/−1) at 4.90 eV.", "At a charge of +1, it has 6 O at 2.01 to 2.20 Å, where La had 7 O at 2.34 to 2.72 Å (of which 1 O is now 3.22 Å away), and lies 0.3 Å off the site, and one O atom has moved 1.6 Å off its site. At a charge of 0, with one unpaired electron and 67% of the atoms' spin on two La and one Zr, it has 6 O at 2.01 to 2.20 Å, where La had 7 O at 2.34 to 2.72 Å (of which 1 O is now 3.28 Å away), and lies 0.3 Å off the site, and one O atom has moved 1.9 Å off its site. At a charge of −1, it has 6 O at 2.08 to 2.28 Å, where La had 7 O at 2.34 to 2.72 Å (of which 1 O is now 3.35 Å away), and lies 0.3 Å off the site, and one O atom has moved 1.7 Å off its site.", "In the study in r²SCAN, the last electron at a charge of −1 is bound hardly more deeply, if at all, than one that traps itself in the perfect crystal, which gains 0.66 eV with its self-interaction avoided. So it may belong or pass to the host, and that charge may not be stable. HSE06 often makes so wide a gap too narrow, by a few tenths of an eV or, in the widest, by over 2 eV, so levels may lie further from one edge or both than is given, and one just inside the true gap may be missed.", "The remaining notes are on the crystal's structure and ground state.", "Another structure of this formula, one built by analogy with a form of Y₄Zr₃O₁₂, in space group P-1, lies 24 meV per atom below the crystal."], "on_the_method": {"known_error": "Twenty donors' levels were 0.13 eV from measured ones on average, but the eight deeper than 0.1 eV were 0.3 off and the worst 1.2."}}, "run_times": {"this_property": ["Our DFT code, r²SCAN single point (19 atoms, 36 k-points): 22 s on 4 vCPUs (AMD EPYC).", "Our DFT code, HSE06 single point with band energies (19 atoms, 3×3×3 k-mesh, bands at 6 k-points): 2.9 min on 16 vCPUs (AMD EPYC).", "Our DFT code, r²SCAN single point with band energies (19 atoms, 75 k-points, bands at 4 k-points): 12 s on 16 vCPUs (AMD EPYC).", "Our DFT code, r²SCAN DFPT Γ-point phonons, permittivity and Born charges with their ground state (19 atoms, 36 k-points, further k-points of its own for the field's response): 81 s on 16 vCPUs (AMD EPYC).", "pydefect, finite-size charge corrections, 23 runs: 2 to 3 s each on 4 vCPUs, summing to 58 s.", "Its runs, timed or not, include those on the perfect crystal, and the semilocal search for the defect's structures."]}}